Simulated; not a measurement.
{"formula": "Ti3Co2Sn3", "space_group": "P-62m", "property": "optical response and colour of a metal", "method": {"name": "r²SCAN", "program": "dft", "known_error": "In our tests on 21 metals, its reflectance near 633 nm missed the measured one by 4 percentage points in the median, but by 19 to 28 in copper, TiN and AuAl₂, and in an earlier test by 38 in VN."}, "notes": ["The spectrum is that of independent particles, without local fields or spin–orbit coupling. The free electrons' damping isn't calculated, but taken as 0.1 eV. The transitions between bands are smeared by 0.1 eV, and their lifetimes, which would smooth peaks and dips, are left out.", "A reflectance is a flat surface's at normal incidence, and the colour is that of its mirror reflection in daylight. They and ε are means over polarisations. The film is free-standing and has that mean ε, and the sunlight is AM1.5G. The sphere is far smaller than the wavelength, and a value for a range is a mean over photon energy.", "These are the figures of the magnetic order that is given, and can change much with that order. The plasma energy and colour can be far off if the moments are false.", "The lowest plasmon is taken as the first energy at which ε₁ rises through zero with an ε₂ under 2, or under 5 if that zero is sharp. The strongest peak of energy loss can lie far higher. Over 8 eV ε₁ often grazes zero, so the plasmon can be many eV wide, and another zero could have counted. Its energy hasn't been tested against measurement.", "The remaining notes are on the crystal's structure and ground state.", "r²SCAN puts the magnetic metals Cr, Fe and Co too low in energy beside many of their compounds, so one that has been made can seem unstable, most of all where that element is among its competing phases.", "r²SCAN can give a metal moments that are too large, or that the real one lacks, and can choose the wrong order."], "values": {"unscreened_plasma_energy_of_free_electrons_eV": 2.47, "least_unscreened_plasma_energy_over_polarisations_eV": 2.37, "polarisation_of_plasmon_and_onset": "along c", "lowest_plasmon_eV": 16.32, "interband_onset_eV": null, "reflectance_percent": {"450 nm": 52, "550 nm": 51, "633 nm": 53, "650 nm": 53}, "permittivity_at_633_nm": {"ε1": 5.4, "ε2": 23}, "interband_ε2": {"0.5 eV": 56, "0.75 eV": 49, "1 eV": 40, "1.25 eV": 29, "1.5 eV": 25, "2 eV": 23, "3 eV": 20, "5 eV": 10}, "colour_CIELAB": {"L*": 77, "a*": 0, "b*": 0, "C*": 0}, "sunlight_absorbed_by_an_opaque_piece_percent": 44, "daylight_through_a_10_nm_film_percent": 20, "width_of_hyperbolic_range_eV": 0.0, "absorption_of_a_small_sphere_in_water_um2_per_um3": {"400 to 700 nm": 11, "700 to 1350 nm": 4.6}, "mean_interband_ε2_from_800_to_2500_nm": 38}, "structure": {"cell": {"a": 7.103, "c": 3.101}, "sites": [["Ti", "3f", 0.3953, 0, 0], ["Co", "2d", "1/3", "2/3", 0.5], ["Sn", "3g", 0.7397, 0, 0.5]], "relaxed_in": "r²SCAN", "starting_structure": "a calculated one from the Alexandria database"}, "ground_state": {"method": "r²SCAN", "program": "dft", "energy_above_hull_meV_per_atom": 98, "magnetic_order": "antiferromagnetic"}, "notes_on_the_results": {"notes": ["The free electrons' plasma energy is 2.47 eV (2.4 across c and 2.7 along c). The plasmon is given for light polarised along c, where the crystal conducts best. That polarisation's ε₁ first rises through zero at 0.26 eV, but with an ε₂ of 99 that is too damped to count as a plasmon. The lowest zero that is sharp, or has little loss, is the plasmon at 16.32 eV.", "For light polarised along c, the ε₂ of the transitions between bands is already over 1 at 0.3 eV, the lowest energy that is looked at, so no onset is given. A clear window, in which it stays under 1 just above the plasmon, is looked for only where the plasmon lies under 5 eV.", "The absorption of a small sphere of it in water has no strong, clear peak between 0.5 and 5 eV, but rises to 50 μm² per μm³ by 5 eV. The sphere's plasmon needs ε₁ near −3.5 and a small ε₂.", "From 2.63 eV to 3.15 eV, ε₁ is negative for one polarisation and positive for another, and that is the widest of several such stretches. But to count as hyperbolic it has to be larger in size than ε₂ in both, and no such range is 0.05 eV wide. Within that stretch it comes nearest at 3.07 eV, where ε is −1.2 + 18i across c and 1.7 + 22i along c."]}, "run_times": {"this_property": ["r²SCAN single point with independent-particle optics (8 atoms, 784 k-points, 124 bands, k·p interpolation between the k-points, spin-polarised): 65 s on 16 vCPUs (AMD EPYC)."]}}